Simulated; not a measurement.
{"property": "core-level binding energies and their shifts (XPS)", "surface": "bare TiN(100)", "species": "F2 (fluorine), after a reaction on the surface. It is split into 2 × F (bonded to the surface's Ti). Within the adsorbate 1 F–F bond opened.", "structure_from": "r²SCAN+rVV10 in our DFT code relaxed it, after a search with a learned potential. That search was for the whole adsorbate and met this product on the way, so other products may lie lower, and the barrier to it wasn't calculated. In that functional it lies at -9.23 eV from the clean slab and the free adsorbate.", "series": ["Core levels of the products of the adsorption of the halogens on bare TiN(100), changing the halogen", "Core levels of the products of the adsorption of fluorinating gases on bare TiN(100), changing the gas", "Core levels of the products of the adsorption of F2 on the metals, nitrides and oxides that meet in selective deposition, changing the surface"], "slab": "The slab was cut from the bulk crystal, with 4 atomic layers. The lowest 2 are held at the bulk's places. Here its cell has 52 Ti, 52 N and 2 F in all, on 1.16 nm², which makes 0.86 of the added species per nm².", "definition": "A binding energy is the energy that takes one electron out of that atom's core shell, with the other electrons relaxed and the nuclei held, as in the main line of an X-ray photoelectron spectrum (XPS). It counts from the Fermi level. For a shift from a gas, the clean face's work function is added. A shift is this line less the other, so that a positive one is a higher binding energy. Its initial-state part is the change in the depth of the shell's Kohn–Sham level without a hole, and its final-state part is the rest, which is negative where the hole is better screened. Satellites, multiplets and vibrations are left out.", "method": "Plane-wave PAW DFT in VASP 6.6.1, in r²SCAN, RPBE and PBEsol, all on that one structure, with a cutoff of 450 eV, real-space projectors, Gaussian smearing of 0.15 eV, a Γ-centred 3×3 mesh, and the Coulomb kernel cut off across the vacuum. The PAW files are Ti_sv, N_GW and F. Each energy is the difference of two self-consistent total energies, with and without the hole (ΔSCF). The hole is spherical and has no spin, and the rest of the core is frozen. The runs have no spin. The electron goes to the Fermi level. Our own classical correction, for a charge and its mirror image with the calculated dipole, takes out the repulsion of the hole's periodic images. Charges are Bader's, from critic2, and count the hole's own. They're only a rough guide to a shift, since a hole makes its atom's basin swell, and the border between two atoms of one element moves easily. So a species' gain of Bader electrons overstates what the hole draws from the slab, most of all where its atom is bonded to the surface. A bond here is a distance within about 0.4 Å of the sum of two covalent radii.", "scale": "The calculation gives only differences, so each functional is made to match one measured line of each element, which no shift depends on: F 1s at 694.31 eV in HF gas (as given by Beach, 1985); Ti 2p3/2 at 453.8 eV from the Fermi level in titanium (as given by the X-Ray Data Booklet); N 1s at 405.52 eV in NH3 gas (as given by Jana and Herbert, 2023).", "known_errors": "Our lab check was on faces of metals, clean and with atoms or small molecules. r²SCAN missed 19 measured shifts of the substrate's own top atoms by 0.07 eV on average, or 20% of their mean size (RPBE by 0.06 eV and PBEsol by 0.06 eV), and by 0.1 at most, and had the right sign in 15 of the 15 of 0.2 eV or more. It missed 34 binding energies by 0.20 eV on average, or 0.05% (RPBE by 0.26 eV and PBEsol by 0.27 eV), and by 0.7 at most. In a change of those from one species or surface to another it missed by 0.29 eV, or 23% of the changes' mean size. That met our own marks. It had no case like this one, with such a species on this sort of substrate, so these values' errors may be larger. The scale of Ti is set in a metallic crystal, and carries over to other materials less well. On such scales r²SCAN's binding energies of gases were off from measurements by -0.1 to +0.1 eV for Sn, -1.2 to -0.3 eV for Ti, -1.1 to -0.3 eV for Cr, +0.3 to +0.4 eV for Fe and +0.2 to +0.9 eV for Co (at most 0.3%), and no other element was tested. A distance between such a line and another element's has that error too, and shifts between like compounds should be surer. On the molecules by which we chose the PAW files, r²SCAN's shifts differed on average from those of all-electron PySCF, whose whole core relaxes, by 0.03 eV for F (3%; 8 molecules; 0.01 eV in the final-state part alone), 0.09 eV for Ti (3%; 3 molecules; 0.10 eV in the final-state part alone) and 0.04 eV for N (1%; 8 molecules; 0.02 eV in the final-state part alone). In tests on Al, Cu or Ru, a line moved by 0.02 eV on average and 0.07 at most with the holes twice as far apart, at the same coverage (6 holes, in PBEsol); by 0.01 eV on average and 0.02 at most with a finer k-mesh (6 holes, in PBEsol); by 0.04 eV on average and 0.14 at most with a cutoff of 600 eV and exact projectors (6 holes, in r²SCAN). At the top of a tall species the holes' distance moved one by 0.11 eV. No thicker slab of a metal was tested. No shift of a surface species from a free molecule was checked against measurements, and such a one also has the error of the face's vacuum level. The lines are for this coverage, and include the field of the species in the other cells. In three PBEsol tests outside metals, a quarter of the coverage moved a line by 0.14 to 0.37 eV, or 14 to 27% of the species' change to the vacuum level. A line also depends on its structure: bonds 0.02 Å shorter moved one molecule's Hf 4f by 0.22 eV.", "substrate": {"about": "Its own lines are of a hole in a supercell of 128 atoms of the bulk crystal, at the slab's calculated lattice. The scales' crystals have lattices of their own, so even a pure metal's line can differ a little from the one that sets its scale.", "binding_energy_eV": {"Ti 2p3/2": {"r²SCAN": 454.73, "RPBE": 454.75, "PBEsol": 454.76}, "N 1s": {"r²SCAN": 397.22, "RPBE": 397.22, "PBEsol": 397.43}}, "clean_face's_work_function_eV": {"r²SCAN": 2.71, "RPBE": 2.63, "PBEsol": 2.91}, "work_function_with_the_species_in_r²SCAN_eV": 3.76}, "lines": [{"line": "F 1s", "atom": "F1", "which_is": "F, bonded to Ti of the surface", "atoms_like_it_with_itself": 2, "bond_lengths_ang": {"surface Ti": [1.8]}, "height_over_the_clean_face's_outermost_heavy_atom_ang": 2.0, "binding_energy_eV": {"r²SCAN": 683.89, "RPBE": 683.82, "PBEsol": 683.84}, "shifts": [{"from": "free F2's F bonded to F", "eV": {"r²SCAN": -10.15, "RPBE": -10.23, "PBEsol": -10.1}, "initial-state_part_in_r²SCAN_eV": -5.75, "final-state_part_in_r²SCAN_eV": -4.4}], "in_r²SCAN": {"bader_charge_without_and_with_the_hole_e": [-0.67, 0.0], "species'_gain_of_bader_electrons_with_the_hole": 0.36, "correction_for_the_hole's_images_already_included_eV": -0.04}}, {"line": "Ti 2p3/2", "atom": "Ti2", "which_is": "surface Ti bonded to 5 N, and to F of the species", "atoms_like_it_with_itself": 2, "bond_lengths_ang": {"N": [2.13, 2.13, 2.14, 2.14, 2.27], "species F": [1.8]}, "height_over_the_clean_face's_outermost_heavy_atom_ang": 0.1, "binding_energy_eV": {"r²SCAN": 455.63, "RPBE": 455.55, "PBEsol": 455.54}, "shifts": [{"from": "the substrate's own line", "eV": {"r²SCAN": 0.9, "RPBE": 0.8, "PBEsol": 0.78}, "initial-state_part_in_r²SCAN_eV": 0.82, "final-state_part_in_r²SCAN_eV": 0.08}], "in_r²SCAN": {"bader_charge_without_and_with_the_hole_e": [2.04, 1.69], "correction_for_the_hole's_images_already_included_eV": 0.0}}], "agreement_of_the_functionals": {"shifts_whose_sign_they_agree_on": 2, "shifts_whose_sign_they_disagree_on": 0, "their_mean_span": "0.13 eV, or 2% of the shifts' mean size"}, "clean_face's_top_atoms'_binding_energies_in_r²SCAN_eV": ["Ti bonded to 5 N, 0.2 Å deep: 454.80", "Ti bonded to 6 N, 2.2 Å deep: 454.55"], "structure": {"about": "In Å, with z along the outward normal. The atoms with lines are numbered, and the rest of the species and the slab's nearest atoms follow.", "cell_ang": [[10.77, 0.0, 0.0], [0.0, 10.77, 0.0], [0.0, 0.0, 19.0]], "atoms": ["F1 0.00 0.00 0.00", "Ti2 -0.04 -0.07 -1.80", "F -1.74 -2.62 0.00", "Ti -1.70 -2.55 -1.80", "N 0.38 -2.14 -2.01", "N -2.12 -0.48 -2.01", "N 2.05 0.35 -2.01", "N -0.46 2.02 -2.01", "N -0.04 -0.07 -4.07", "N -1.28 -4.64 -2.01", "N -3.78 -2.97 -2.01", "Ti 2.45 -1.72 -2.11", "Ti 1.61 2.42 -2.11", "Ti -2.52 1.60 -2.11", "Ti -2.08 -0.50 -4.12", "Ti 0.34 -2.11 -4.12", "Ti 2.01 0.34 -4.12", "Ti -0.45 1.97 -4.13", "Ti -3.35 -5.03 -2.11"]}, "run_times": ["the ground state of a slab in VASP, in PBEsol and then RPBE and then r²SCAN (106 atoms): 2,772 s on 16 vCPUs (AMD EPYC).", "a core hole of a slab in VASP, in PBEsol and then RPBE and then r²SCAN, 2 runs (106 atoms): 1,944 to 4,430 s each on 16 vCPUs (AMD EPYC)."]}